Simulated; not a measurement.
{"formula": "RbLiTeCl6", "space_group": "P312", "property": "relaxed structure and formation energy", "method": {"name": "r²SCAN+rVV10", "program": "dft"}, "notes": ["A learned potential took the relaxation's first steps, and DFT finished it. No distortion of lower symmetry was looked for, except any that an order of spins or orbitals brings, so the crystal may be unstable against one.", "The values with spin–orbit coupling rest on a further run, with no atom moved. All the others leave it out.", "The hull is built from a list of measured and predicted phases of these elements, in the same method. Most of those were relaxed by a learned potential and then loosely by DFT, which in a few left the potential's cell as it was.", "The formation energy is relative to bcc Rb, bcc Li, trigonal Te and Cl₂ molecules.", "Our list of phases has no other structure of this formula, so none was compared.", "The gap of a halide in r²SCAN+rVV10 is typically 25 to 35% too narrow, by our tests.", "With spin–orbit coupling a gap in r²SCAN+rVV10 is usually too narrow, so it needn't be nearer the real one than the gap without."], "structure": {"cell": {"a": 6.586, "c": 7.219}, "sites": [["Rb", "1a", 0, 0, 0], ["Li", "1d", "1/3", "2/3", 0.5], ["Te", "1f", "2/3", "1/3", 0.5], ["Cl", "6l", 0.3683, -0.0004, 0.7033]], "relaxed_in": "r²SCAN+rVV10", "before_relaxation": {"source": "a calculated one from the Alexandria database", "space_group": "P312", "cell": {"a": 6.765, "c": 7.364}, "sites": [["Rb", "1a", 0, 0, 0], ["Li", "1d", "1/3", "2/3", 0.5], ["Te", "1f", "2/3", "1/3", 0.5], ["Cl", "6l", 0.3755, 0.0043, 0.7005]]}}, "values": {"formation_energy_eV_per_atom": -1.433, "energy_above_hull_meV_per_atom": 42, "cohesive_energy_eV_per_atom": 2.86, "band_gap_eV": 3.31, "gap_is_direct": false, "least_direct_gap_eV": 3.33, "density_g_per_cm3": 2.65, "volume_Å3_per_atom": 30.13, "magnetic_order": "none", "formation_energy_with_spin_orbit_eV_per_atom": -1.426, "band_gap_with_spin_orbit_eV": 2.96, "least_direct_gap_with_spin_orbit_eV": 2.97, "dimensions_of_bonding": 3, "is_polar": false, "nearest_neighbours_Å": {"Li–Cl": 2.55, "Te–Cl": 2.55, "Rb–Cl": 3.24}, "neighbours": {"Rb": "6 Cl at 3.24 Å [RbCl₆ octahedron, angles 81 to 99°]", "Li": "6 Cl at 2.55 Å [LiCl₆ octahedron, angles 84 to 96°]", "Te": "6 Cl at 2.55 Å [TeCl₆ octahedron, angles 84 to 96°]", "Cl": "1 Li at 2.55 Å, 1 Te at 2.55 Å and 1 Rb at 3.24 Å"}, "lowest_mixture_of_other_formulas": [{"formula": "Rb2TeCl6", "space_group": "Fm-3m", "share_of_atoms": 0.5, "formation_energy_eV_per_atom": -1.558, "structure_is_from": "the Materials Project"}, {"formula": "TeCl4", "space_group": "C2/c", "share_of_atoms": 0.278, "formation_energy_eV_per_atom": -0.803, "structure_is_from": "the Materials Project"}, {"formula": "LiCl", "space_group": "Fm-3m", "share_of_atoms": 0.222, "formation_energy_eV_per_atom": -2.126, "structure_is_from": "the Materials Project"}], "energy_above_that_mixture_meV_per_atom": 42}, "notes_on_the_results": {"notes": ["Through its 6 Cl, Li shares edges with 3 Te. Through its 6 Cl, Te shares edges with 3 Li. That count leaves out Rb.", "No moments survive from a start with parallel spins.", "The band gap is indirect, from a point near k = (0.29, 0.05, 0.5) to a point near k = (0.33, 0.33, 0.26). The least direct gap lies at a point near k = (0.33, 0.33, 0.26). Here k is in the reciprocal axes of the conventional cell."], "on_the_method": {"known_error": "On compounds with a large volume per atom in our tests, it missed measured formation enthalpies by 0.06 eV per atom and volumes by 1.7% on average. Its competing phases and elements may have used any of our builds. Put on one zero, their energies agreed within 0.13 meV per atom in nine of ten, but about one magnetic run in fifty ended in another state."}}, "run_times": {"relaxation_and_ground_state": ["The learned potential PET-MAD, first guess at the structure, which DFT may not use (9 atoms): 15 s on 4 vCPUs (AMD EPYC).", "r²SCAN+rVV10 single point, 3 runs (9 atoms): from 7 s (3×3×3 k-mesh) to 18 s (180 k-points) on 4 vCPUs (Intel Xeon), summing to 38 s.", "r²SCAN+rVV10 relaxation (9 atoms, 48 k-points, 6 steps): 8 s on 4 vCPUs (AMD EPYC).", "r²SCAN+rVV10 single point with band energies (9 atoms, 4×4×4 k-mesh, bands at 56 k-points): 8 s on 16 vCPUs (Intel Xeon).", "r²SCAN+rVV10 single point with band energies, 2 runs (9 atoms, 4×4×4 k-mesh): 14 s (bands at 24 k-points) and 25 s (bands at 47 k-points) on 4 vCPUs (Intel Xeon).", "r²SCAN+rVV10+SOC single point with band energies, 2 runs (9 atoms, 3×3×3 k-mesh): 5 s (bands at 11 k-points) and 39 s (with a search for the band edges over many further k-points) on 16 vCPUs.", "Together these used 21 vCPU-minutes."]}}